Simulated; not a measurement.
{"formula": "HfAl", "space_group": "Cmcm", "property": "shifts of the vibrations at Γ with pressure", "method": {"name": "harmonic modes at Γ, from force constants by perturbation theory in r²SCAN, in cells with 2% less and more volume, with the shape and atoms relaxed", "program": "The DFT code, with our own scripts for the modes and their slopes", "known_error": "In our only test on a metal, Sb, the slope was nearly twice the measured one, while in 14 insulators without moments, half of 62 measured slopes, all under 10 cm⁻¹ per GPa, were met within 0.4."}, "notes": ["A Grüneisen parameter is −d ln ν/d ln V, and a slope is that times the frequency over the bulk modulus, both at zero pressure and 0 K.", "In our tests, two codes' Grüneisen parameters differed by up to 0.15 for lines above 170 cm⁻¹, and mostly by up to 0.4 for those from 90 to 150, and none under 90 was compared. For a line near 90 cm⁻¹ that pressure softens fast, they were −5.9 and −4.4.", "In our tests on 20 non-magnetic metals in r²SCAN, 1.5 times the k-points along each axis changed the highest line's Grüneisen parameter by 3% or less in 18, and by 10 and 14% in the other two.", "The k-points can move a metal's low modes far: in our tests a denser mesh raised one by half in one metal, and made a large imaginary one real in another.", "The values leave out spin–orbit coupling."], "caution": "Some of these results are doubtful; see the notes after them.", "structure": {"cell": {"a": 3.25, "b": 10.818, "c": 4.272}, "sites": [["Hf", "4c", 0, 0.1627, 0.25], ["Al", "4c", 0, 0.4298, 0.25]], "relaxed_in": "r²SCAN", "starting_structure": "a calculated one from the Materials Project"}, "values": {"highest_mode_slope_cm-1_per_GPa": 4.7, "highest_mode_gruneisen_parameter": 1.44, "least_gruneisen_parameter_of_modes_from_50_cm-1": 1.04, "modes": [{"frequency_cm-1": 90, "symmetry": "B3g", "allowed_in": "Raman", "gruneisen_parameter": 1.9, "slope_cm-1_per_GPa": 1.4, "kinetic_energy_and_motion": "Hf 98%"}, {"frequency_cm-1": 111, "symmetry": "B1g", "allowed_in": "Raman", "gruneisen_parameter": 1.1, "slope_cm-1_per_GPa": 1.0, "kinetic_energy_and_motion": "Hf 93%"}, {"frequency_cm-1": 119, "symmetry": "Ag", "allowed_in": "Raman", "gruneisen_parameter": 1.6, "slope_cm-1_per_GPa": 1.5, "kinetic_energy_and_motion": "Hf 99%"}, {"frequency_cm-1": 241, "symmetry": "B1g", "allowed_in": "Raman", "gruneisen_parameter": 1.04, "slope_cm-1_per_GPa": 2.0, "kinetic_energy_and_motion": "Al 93%"}, {"frequency_cm-1": 241, "symmetry": "B3u", "allowed_in": "infrared", "gruneisen_parameter": 1.38, "slope_cm-1_per_GPa": 2.7, "kinetic_energy_and_motion": "Al 87%"}, {"frequency_cm-1": 289, "symmetry": "B2u", "allowed_in": "infrared", "gruneisen_parameter": 1.49, "slope_cm-1_per_GPa": 3.5, "kinetic_energy_and_motion": "Al 87%"}, {"frequency_cm-1": 289, "symmetry": "B1u", "allowed_in": "infrared", "gruneisen_parameter": 1.36, "slope_cm-1_per_GPa": 3.2, "kinetic_energy_and_motion": "Al 87%"}, {"frequency_cm-1": 339, "symmetry": "Ag", "allowed_in": "Raman", "gruneisen_parameter": 1.5, "slope_cm-1_per_GPa": 4.1, "kinetic_energy_and_motion": "Al 99%"}, {"frequency_cm-1": 405, "symmetry": "B3g", "allowed_in": "Raman", "gruneisen_parameter": 1.44, "slope_cm-1_per_GPa": 4.7, "kinetic_energy_and_motion": "Al 98%"}], "bulk_modulus_GPa": 124, "percent_change_of_axes_for_1_percent_of_volume": {"a": 0.37, "b": 0.33, "c": 0.3}}, "ground_state": {"method": "r²SCAN", "program": "dft", "energy_above_hull_meV_per_atom": 20, "magnetic_order": "none"}, "notes_on_the_results": {"notes": ["If it's really a metal, free electrons largely hide the infrared lines.", "A separate calculation of its harmonic spectrum, by frozen waves, found no imaginary mode at its own wavevectors.", "The remaining notes are on the crystal's structure and ground state.", "Learned potentials relaxed some other structures of this formula and put them higher, and DFT didn't calculate them, so one may still be lower."]}, "run_times": {"this_property": ["r²SCAN relaxation in a fixed cell, 6 runs (4 atoms, 3,000 k-points): from 11 s (2 steps) to 19 s (3 steps) on 16 vCPUs (AMD EPYC), summing to 83 s.", "r²SCAN DFPT Γ-point phonons with their ground state, 3 runs (4 atoms, 2,560 k-points): 6.2 to 6.3 min each on 16 vCPUs (AMD EPYC), summing to 19 min.", "Together these used 5.4 vCPU-hours."]}}